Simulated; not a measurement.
{"formula": "C16H14N4O2S", "space_group": "P-1", "property": "effective masses", "method": {"name": "r²SCAN+rVV10 without spin–orbit coupling or phonons, as the bare bands' conductivity masses, averaged over each edge's carriers at 300 K", "program": "The DFT code and BoltzTraP2 26.3.1"}, "notes": ["A carrier's mass is the harmonic mean over directions.", "The distance to the next band is the least at one k-point, among the states within 0.1 eV of the edge.", "A density-of-states mass gives the effective density of states at 300 K, and can lie under the conductivity mass where a band isn't parabolic.", "Coordinates of k are in the reciprocal axes of the conventional cell.", "The remaining notes are on the crystal's structure and ground state.", "In a crystal of molecules, the gap in r²SCAN+rVV10 was typically 35 to 45% narrower than by G₀W₀ in our tests."], "caution": "The crystal's structure or ground state is in some doubt; see the notes after the results.", "values": {"electron_mass_mₑ": 7.5, "electron_masses_by_direction_mₑ": {"at 18° from c": 3.4, "at 21° from the normal to the bc plane": 17, "at 24° from [1−10]": 24}, "electron_density_of_states_mass_mₑ": 6.6, "effective_density_of_conduction_states_at_300_K_per_cm3": 4.3e+20, "conduction_bottom_at": "zone-boundary point k = (0.5, 0, −0.5)", "distance_to_the_next_conduction_band_eV": 0.0, "hole_mass_mₑ": 11, "hole_masses_by_direction_mₑ": {"at 18° from b": 4.8, "at 30° from a": 21, "at 15° from the normal to the ab plane": 46}, "hole_density_of_states_mass_mₑ": 7.0, "effective_density_of_valence_states_at_300_K_per_cm3": 4.6e+20, "valence_top_at": "zone-boundary point k = (0.5, 0, 0)", "distance_to_the_next_valence_band_eV": 0.29}, "structure": {"cell": {"a": 6.71, "b": 7.667, "c": 14.021, "alpha": 97.39, "beta": 101.31, "gamma": 98.54}, "sites": [["C", "2i", 0.1147, 0.2066, 0.474], ["C", "2i", 0.1191, 0.8916, 0.1704], ["C", "2i", 0.2008, 0.3486, 0.3333], ["C", "2i", 0.1929, 0.3672, 0.4326], ["C", "2i", 0.2594, 0.5478, 0.0448], ["C", "2i", 0.2734, 0.4955, 0.2936], ["C", "2i", 0.2565, 0.5362, 0.4908], ["C", "2i", 0.2512, 0.5144, 0.8673], ["C", "2i", 0.265, 0.6269, 0.9563], ["C", "2i", 0.2797, 0.6248, 0.1418], ["C", "2i", 0.2582, 0.5848, 0.7817], ["C", "2i", 0.2886, 0.8116, 0.9571], ["C", "2i", 0.2806, 0.7685, 0.7829], ["C", "2i", 0.2965, 0.8813, 0.871], ["C", "2i", 0.3323, 0.6836, 0.4522], ["C", "2i", 0.3437, 0.6627, 0.3537], ["H", "2i", 0.035, 0.8632, 0.5709], ["H", "2i", 0.023, 0.8283, 0.0988], ["H", "2i", 0.0282, 0.8771, 0.2266], ["H", "2i", 0.0994, 0.2417, 0.5497], ["H", "2i", 0.1462, 0.2207, 0.286], ["H", "2i", 0.1727, 0.0318, 0.1683], ["H", "2i", 0.2201, 0.1108, 0.4725], ["H", "2i", 0.2397, 0.372, 0.8664], ["H", "2i", 0.2487, 0.5524, 0.5679], ["H", "2i", 0.2479, 0.4941, 0.7141], ["H", "2i", 0.3034, 0.9026, 0.0249], ["H", "2i", 0.2878, 0.8236, 0.716], ["H", "2i", 0.3163, 1.0249, 0.8732], ["H", "2i", 0.3853, 0.8132, 0.4985], ["O", "2i", 0.3469, 0.1845, 0.7099], ["O", "2i", 0.4208, 1.0064, 0.3508], ["N", "2i", 0.2419, 0.3282, 0.1307], ["N", "2i", 0.2348, 0.3668, 0.043], ["N", "2i", 0.2679, 0.4843, 0.1927], ["N", "2i", 0.2995, 0.8001, 0.1887], ["S", "2i", 0.4499, 0.8394, 0.3011]], "relaxed_in": "r²SCAN+rVV10", "starting_structure": "a measured one from the Crystallography Open Database"}, "ground_state": {"method": "r²SCAN+rVV10", "program": "dft", "energy_above_hull_meV_per_atom": 274, "magnetic_order": "none"}, "notes_on_the_results": {"notes": ["The remaining notes are on the crystal's structure and ground state.", "Its volume ends 7% smaller and its cell's a ends 6% shorter than in the measured structure from which it began. The calculation leaves out thermal and zero-point expansion."], "on_the_method": {"known_error": "We have no test on crystals of molecules or on bands as narrow as its electrons' and holes', whose masses depend strongly on the functional, and whose real carriers often hop as small polarons."}}, "run_times": {"this_property": ["r²SCAN+rVV10 single point with band energies, 5 runs (74 atoms, 18 k-points): from 63 s (bands at 46 k-points) to 1.8 min (bands at 320 k-points) on 16 vCPUs (Intel Xeon), summing to 7.2 min.", "BoltzTraP2, band interpolation and Boltzmann transport (74 atoms, 5 bands, 435 irreducible k-points): 5 s on 4 vCPUs (AMD EPYC).", "Together these used 1.9 vCPU-hours."]}}